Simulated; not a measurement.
{"series": "Guests making the same hops into vacancies of amorphous Co₅₅W₄₅: hop 1, between sites of Co", "what_changes": "the guest", "about": "These values are gathered from the members' own records, and the series may have further members that aren't given here. A pair of members is compared in the methods that have both. The methods disagree on it if two put it in opposite orders, each by more than any stated margin, and it's otherwise too close to tell if one is within that margin. Signs are counted likewise. A percentage is null where the mean size is within the margin. Agreement between methods doesn't show that they're right.", "quantities": [{"quantity": "the energy of putting the guest on that site, against both elements, in eV", "methods_and_checks": ["Plane-wave PAW DFT, on paths that a learned potential proposed, in cells of 100 to 120 atoms that learned potentials quenched. The other methods are single points on them, and PBEsol's and RPBE's are scaled to their own volumes. This missed its check. In 14 cases in glasses of metals alone, changes between guests in the main method's mean activation over the host's own atom were set against those in measured activation energies of diffusion (Hahn et al., 1987; Dörner and Mehrer, 1991; Sharma et al., 1994; Faupel et al., 2003). They were off by a mean of 0.28 eV, or 99% of their measured size, and 3 of the 6 over 0.3 eV had the right sign. No barrier, binding, substitution energy or vacancy's energy was checked by itself. Sites differ, and one guest's barriers in one host scatter by a median 60% of their mean."], "members": [{"member": "Li"}, {"member": "Be"}, {"member": "B"}, {"member": "Na"}, {"member": "Mg"}, {"member": "Al"}, {"member": "Si"}, {"member": "P"}, {"member": "K"}, {"member": "Ti"}, {"member": "V"}, {"member": "Cr"}, {"member": "Mn"}, {"member": "Fe"}, {"member": "Ni"}, {"member": "Cu"}, {"member": "Zn"}, {"member": "Ga"}, {"member": "Ge"}, {"member": "Y"}, {"member": "Zr"}, {"member": "Nb"}, {"member": "Mo"}, {"member": "Ru"}, {"member": "Rh"}, {"member": "Pd"}, {"member": "Ag"}, {"member": "In"}, {"member": "Sn"}, {"member": "Sb"}, {"member": "La"}, {"member": "Hf"}, {"member": "Ta"}, {"member": "W"}, {"member": "Re"}, {"member": "Ir"}, {"member": "Pt"}, {"member": "Au"}, {"member": "Bi"}]}, {"quantity": "the guest's binding to the vacancy, positive where they attract, in eV", "methods_and_checks": ["Plane-wave PAW DFT, on paths that a learned potential proposed, in cells of 100 to 120 atoms that learned potentials quenched. The other methods are single points on them, and PBEsol's and RPBE's are scaled to their own volumes. This missed its check. In 14 cases in glasses of metals alone, changes between guests in the main method's mean activation over the host's own atom were set against those in measured activation energies of diffusion (Hahn et al., 1987; Dörner and Mehrer, 1991; Sharma et al., 1994; Faupel et al., 2003). They were off by a mean of 0.28 eV, or 99% of their measured size, and 3 of the 6 over 0.3 eV had the right sign. No barrier, binding, substitution energy or vacancy's energy was checked by itself. Sites differ, and one guest's barriers in one host scatter by a median 60% of their mean."], "members": [{"member": "Li"}, {"member": "Be"}, {"member": "B"}, {"member": "Na"}, {"member": "Mg"}, {"member": "Al"}, {"member": "Si"}, {"member": "P"}, {"member": "K"}, {"member": "Ti"}, {"member": "V"}, {"member": "Cr"}, {"member": "Mn"}, {"member": "Fe"}, {"member": "Ni"}, {"member": "Cu"}, {"member": "Zn"}, {"member": "Ga"}, {"member": "Ge"}, {"member": "Y"}, {"member": "Zr"}, {"member": "Nb"}, {"member": "Mo"}, {"member": "Ru"}, {"member": "Rh"}, {"member": "Pd"}, {"member": "Ag"}, {"member": "In"}, {"member": "Sn"}, {"member": "Sb"}, {"member": "La"}, {"member": "Hf"}, {"member": "Ta"}, {"member": "W"}, {"member": "Re"}, {"member": "Ir"}, {"member": "Pt"}, {"member": "Au"}, {"member": "Bi"}]}, {"quantity": "the hop's barrier, in eV", "methods_and_checks": ["Plane-wave PAW DFT, on paths that a learned potential proposed, in cells of 100 to 120 atoms that learned potentials quenched. The other methods are single points on them, and PBEsol's and RPBE's are scaled to their own volumes. This missed its check. In 14 cases in glasses of metals alone, changes between guests in the main method's mean activation over the host's own atom were set against those in measured activation energies of diffusion (Hahn et al., 1987; Dörner and Mehrer, 1991; Sharma et al., 1994; Faupel et al., 2003). They were off by a mean of 0.28 eV, or 99% of their measured size, and 3 of the 6 over 0.3 eV had the right sign. No barrier, binding, substitution energy or vacancy's energy was checked by itself. Sites differ, and one guest's barriers in one host scatter by a median 60% of their mean."], "members": [{"member": "Li"}, {"member": "Be"}, {"member": "B"}, {"member": "Na"}, {"member": "Mg"}, {"member": "Al"}, {"member": "Si"}, {"member": "P"}, {"member": "K"}, {"member": "Ti"}, {"member": "V"}, {"member": "Cr"}, {"member": "Mn"}, {"member": "Fe"}, {"member": "Co"}, {"member": "Ni"}, {"member": "Cu"}, {"member": "Zn"}, {"member": "Ga"}, {"member": "Ge"}, {"member": "Y"}, {"member": "Zr"}, {"member": "Nb"}, {"member": "Mo"}, {"member": "Ru"}, {"member": "Rh"}, {"member": "Pd"}, {"member": "Ag"}, {"member": "In"}, {"member": "Sn"}, {"member": "Sb"}, {"member": "La"}, {"member": "Hf"}, {"member": "Ta"}, {"member": "W"}, {"member": "Re"}, {"member": "Ir"}, {"member": "Pt"}, {"member": "Au"}, {"member": "Bi"}]}, {"quantity": "the energy of forming the vacancy beside the guest and making the hop, over that for the host's own atom, in eV", "methods_and_checks": ["Plane-wave PAW DFT, on paths that a learned potential proposed, in cells of 100 to 120 atoms that learned potentials quenched. The other methods are single points on them, and PBEsol's and RPBE's are scaled to their own volumes. This missed its check. In 14 cases in glasses of metals alone, changes between guests in the main method's mean activation over the host's own atom were set against those in measured activation energies of diffusion (Hahn et al., 1987; Dörner and Mehrer, 1991; Sharma et al., 1994; Faupel et al., 2003). They were off by a mean of 0.28 eV, or 99% of their measured size, and 3 of the 6 over 0.3 eV had the right sign. No barrier, binding, substitution energy or vacancy's energy was checked by itself. Sites differ, and one guest's barriers in one host scatter by a median 60% of their mean."], "members": [{"member": "Li"}, {"member": "Be"}, {"member": "B"}, {"member": "Na"}, {"member": "Mg"}, {"member": "Al"}, {"member": "Si"}, {"member": "P"}, {"member": "K"}, {"member": "Ti"}, {"member": "V"}, {"member": "Cr"}, {"member": "Mn"}, {"member": "Fe"}, {"member": "Ni"}, {"member": "Cu"}, {"member": "Zn"}, {"member": "Ga"}, {"member": "Ge"}, {"member": "Y"}, {"member": "Zr"}, {"member": "Nb"}, {"member": "Mo"}, {"member": "Ru"}, {"member": "Rh"}, {"member": "Pd"}, {"member": "Ag"}, {"member": "In"}, {"member": "Sn"}, {"member": "Sb"}, {"member": "La"}, {"member": "Hf"}, {"member": "Ta"}, {"member": "W"}, {"member": "Re"}, {"member": "Ir"}, {"member": "Pt"}, {"member": "Au"}, {"member": "Bi"}]}]}